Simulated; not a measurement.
{"formula": "C4H10Cl2N10Zn", "space_group": "C2/c", "property": "effective masses", "method": {"name": "r²SCAN+rVV10 without spin–orbit coupling or phonons, as the bare bands' conductivity masses, averaged over each edge's carriers at 300 K", "program": "The DFT code and BoltzTraP2 26.3.1"}, "notes": ["A carrier's mass is the harmonic mean over directions.", "The distance to the next band is the least at one k-point, among the states within 0.1 eV of the edge.", "A density-of-states mass gives the effective density of states at 300 K, and can lie under the conductivity mass where a band isn't parabolic.", "Values are capped at 50 mₑ. A heavier mass is only rough, and the interpolation's noise can make it far too light.", "Coordinates of k are in the reciprocal axes of the conventional cell.", "The remaining notes are on the crystal's structure and ground state.", "In a crystal of molecules, the gap in r²SCAN+rVV10 was typically 35 to 45% narrower than by G₀W₀ in our tests."], "structure": {"cell": {"a": 13.178, "b": 9.514, "c": 10.856, "beta": 122.89}, "sites": [["Zn", "4e", 0, 0.1032, 0.25], ["C", "8f", 0.0289, 0.3517, 0.965], ["C", "8f", 0.1211, 0.2328, 0.5538], ["N", "8f", 0.0237, 0.2163, 0.4186], ["N", "8f", 0.071, 0.2918, 0.0912], ["N", "8f", 0.0901, 0.3196, 0.6287], ["N", "8f", 0.1644, 0.3703, 0.7713], ["N", "8f", 0.2308, 0.1798, 0.611], ["H", "8f", 0.0785, 0.4164, 0.9337], ["H", "8f", 0.1974, 0.2854, 0.8396], ["H", "8f", 0.2055, 0.313, 0.2783], ["H", "8f", 0.2348, 0.4217, 0.777], ["H", "8f", 0.2415, 0.108, 0.5501], ["Cl", "8f", 0.1683, 0.0328, 0.8475]], "relaxed_in": "r²SCAN+rVV10", "starting_structure": "a measured one from the Crystallography Open Database"}, "values": {"electron_mass_mₑ": 19, "electron_masses_by_direction_mₑ": {"along c": 9.5, "along b": 21, "normal to the bc plane": "over 50"}, "electron_density_of_states_mass_mₑ": 16, "effective_density_of_conduction_states_at_300_K_per_cm3": 1.6e+21, "conduction_bottom_at": "zone-boundary point k = (0.5, 0.5, 0)", "distance_to_the_next_conduction_band_eV": 0.0, "hole_mass_mₑ": 22, "hole_masses_by_direction_mₑ": {"at 17° from c": 14, "along b": 25, "at 17° from the normal to the bc plane": 36}, "hole_density_of_states_mass_mₑ": 13, "effective_density_of_valence_states_at_300_K_per_cm3": 1.2e+21, "valence_top_at": "zone-boundary point k = (1, 0, 0)", "distance_to_the_next_valence_band_eV": 0.0}, "ground_state": {"method": "r²SCAN+rVV10", "program": "dft", "energy_above_hull_meV_per_atom": 203, "magnetic_order": "none"}, "notes_on_the_results": {"notes": ["Electrons, whose edge lies at the zone-boundary point k = (0.5, 0.5, 0): 9.46 mₑ along c, 21.1 along b and 240 normal to the bc plane, with a harmonic mean of 19.1. Their density-of-states mass, with all bands and valleys, is 16.3 mₑ. At the edge's own wavevector, the next band lies 0.14 eV higher. Among the states within 0.1 eV of the edge, that vertical distance falls to zero."], "on_the_method": {"known_error": "We have no test on crystals of molecules or on bands as narrow as its electrons' and holes', whose masses depend strongly on the functional, and whose real carriers often hop as small polarons."}}, "run_times": {"this_property": ["r²SCAN+rVV10 single point with band energies, 5 runs (54 atoms, 18 k-points): from 8 s (bands at 33 k-points) to 73 s (bands at 320 k-points) on 16 vCPUs, summing to 2.9 min.", "BoltzTraP2, band interpolation and Boltzmann transport (54 atoms, 8 bands, 327 irreducible k-points): 6 s on 4 vCPUs (AMD EPYC).", "Together these used 47 vCPU-minutes."]}}